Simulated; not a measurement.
{"material": "amorphous Si₀.₆Ge₀.₄O₂ on monolayer MoS₂", "family": "amorphous insulators on monolayer channels", "design": {"channel": "MoS2", "host": "Si", "guest": "Ge", "share": 0.4, "nitrogen": 0}, "what": "one periodic stack of amorphous Si₀.₆Ge₀.₄O₂ and monolayer MoS₂, with two interfaces", "formula": "Mo12Ge17H8O88S24Si25", "method": "A stack is periodic, with one perfect trigonal prismatic sheet of 12 formula units between the two faces of a film of the insulator. The film was melted and quenched alone by the learned potential PET-MAD, with every mass set to 25 u, and four hydrogens on each face, which extra anions balance (two H₂O in an oxide). Restraints kept it within 21 Å, the anions apart, and each hydrogen on an anion near its face. That potential, with D3's dispersion, laid the sheet on the film and set the stack's height. Then r²SCAN+rVV10 relaxed its atoms for up to about eight steps at Γ, and r²SCAN at one other k-point lined up the sheet and the film's middle by the potentials at their atoms. The insulator's edges are medians over 6 cells of the glass alone, which PET-MAD quenched and r²SCAN relaxed. They are from PBE0 with 1/ε∞ of exact exchange, in one snapshot of PET-MAD's zero-point and 300 K vibrations. The sheet is cut from the 2H crystal, as r²SCAN+rVV10 relaxes that. Its edges are the free sheet's in HSE06, each moved as spin–orbit coupling moves r²SCAN's. The code is our DFT code, but for the crystal, the spin–orbit shifts and the glass's ε∞, which are VASP's. VASP is version 6.6.1, in our patched build r9 for the channel, and its unpatched build for the permittivity. Stacks and cells of the glass are tested by their structures, with limits of our own, and those that fail are left out of the means. A stack fails if its film flew apart in the melt, if its film is polarised, if it holds a molecule of N₂, or if it partly crystallised. A cell of the glass fails for either of the last two reasons, and also counts as partly crystallised if neighbouring cations' bond-order vectors q₆ overlap by over 0.5 on average. One with a bond between two anions is also run in r²SCAN on 2×2×2 k-points, and fails unless it has a gap of at least 0.5 eV there. Any that fail several tests are counted under only one. The method's own check against measurements was made without these tests. A film counts as polarised if its ions' formal charges, such as −2 for O, add up to a dipole of over 15 e Å, or if its potential varies by over 1 eV with depth. That potential is r²SCAN's at the atoms, less the bulk glass's, averaged over each of six layers 3 Å deep, and without the part that the two surfaces share in the median of this design's films.", "check_against_measurements": {"summary": "This method failed its check, against 20 barriers for holes by photoemission on MoS₂ and WS₂ of one or more layers. A change of insulator was 1.31 eV off (root mean square), where 0.5 was allowed and predicting no change gives 1.28. The values were 1.0 eV off, and the worst, one each of TiO₂ and ZnO, 2.5 eV. Three changes of channel on silica were 0.95 eV off, against 0.57. Six conduction edges by internal photoemission were from 0.4 eV too low to 1.4 eV too high. These figures are from before hydrogen was tethered to the anions in the melt. The channel's gap, which the barrier for electrons subtracts, is unchecked, as are the density, the permittivity and the bonds.", "properties": {}}, "caveats": ["A stack has a gap if r²SCAN gives it over 0.3 eV at its one k-point. The others are averaged in, and the mean is unsound if they are the majority.", "By our own rule, a cell is partly crystallised if its cations' strongest Bragg peak is over half a perfect crystal's. Glassy ones have 0.15 to 0.4 of it, and some lie between.", "The hybrid's gaps of these glasses can miss those of real films by about 2 eV either way. Silica's is 9.9 eV against a measured 8.9 (Afanas'ev and Stesmans, 2000).", "The quick quench leaves defects in some films, such as molecules of water, or silicon with under four anions."], "caution": "Some of these results are doubtful; see the notes after them.", "against_photoemission": "This very pair wasn't compared. In the check's SiO₂ on monolayer MoS₂, the insulator's conduction edge over the channel's valence edge is 1.41 eV above one group's measured value. In the check's SiO₂ on multilayer MoS₂, the insulator's conduction edge over the channel's valence edge is 0.97 eV above one group's measured value. This design may miss by another amount.", "this_stack": {"electron_barrier_ev": 1.972, "hole_barrier_ev": 4.482, "r2scan_gap_at_one_k_point_ev": 2.127}, "mean_of_all_stacks": {"electron_barrier_ev": 1.994, "hole_barrier_ev": 4.46, "percent_with_a_gap": 100.0}, "stacks_in_the_mean": "3 of 16", "partly_crystallised": false, "strongest_bragg_peak_of_the_cations": 0.216, "closest_pair_across_without_hydrogen": {"atoms": "S–O", "angstrom": 2.98}, "hydrogens_on_no_anion": 0, "oxygens_with_two_or_more_hydrogens": 1, "silicons_with_under_four_anions": 0, "quench_ps": 13.8, "structure_from_learned_potential": {"lattice_angstrom": [[11.0, 0.0, 0.0], [-5.5, 9.526, 0.0], [0.0, 0.0, 27.913]], "sites_fractional": [["Mo", 0.1736, 0.6585, 0.0523], ["S", 0.8416, 0.3258, 0.9965], ["S", 0.8416, 0.3261, 0.1072], ["Mo", 0.3412, 0.992, 0.0522], ["S", 0.008, 0.6592, 0.9965], ["S", 0.0079, 0.6593, 0.108], ["Mo", 0.1745, 0.1596, 0.0522], ["S", 0.8414, 0.8257, 0.9967], ["S", 0.8417, 0.8253, 0.1083], ["Mo", 0.3408, 0.4926, 0.0522], ["S", 0.0076, 0.1586, 0.9966], ["S", 0.0088, 0.16, 0.1082], ["Mo", 0.5083, 0.8247, 0.0525], ["S", 0.1737, 0.4924, 0.9965], ["S", 0.1744, 0.4929, 0.108], ["Mo", 0.5082, 0.3268, 0.0526], ["S", 0.1745, 0.9922, 0.9966], ["S", 0.1745, 0.9927, 0.1079], ["Mo", 0.6749, 0.6589, 0.0524], ["S", 0.3419, 0.3265, 0.9966], ["S", 0.3407, 0.3273, 0.1078], ["Mo", 0.8425, 0.9921, 0.0528], ["S", 0.5082, 0.6582, 0.9969], ["S", 0.5079, 0.6582, 0.108], ["Mo", 0.6752, 0.1584, 0.052], ["S", 0.3414, 0.8252, 0.9967], ["S", 0.3409, 0.8255, 0.1079], ["Mo", 0.8417, 0.4933, 0.0522], ["S", 0.508, 0.16, 0.9969], ["S", 0.5089, 0.1592, 0.1076], ["Mo", 0.0075, 0.8249, 0.0523], ["S", 0.6749, 0.4929, 0.9966], ["S", 0.6751, 0.4931, 0.1082], ["Mo", 0.0084, 0.3257, 0.0522], ["S", 0.6769, 0.9912, 0.9973], ["S", 0.675, 0.9924, 0.1082], ["O", 0.2192, 0.2404, 0.8901], ["O", 0.1733, 0.5068, 0.4445], ["O", 0.7335, 0.0926, 0.473], ["Si", 0.2089, 0.8202, 0.3214], ["O", 0.3393, 0.2245, 0.7586], ["Si", 0.9317, 0.0129, 0.7398], ["O", 0.3722, 0.5541, 0.5392], ["O", 0.7452, 0.2813, 0.3159], ["Si", 0.4846, 0.8977, 0.6075], ["Si", 0.9126, 0.6332, 0.5348], ["Si", 0.7316, 0.3229, 0.7988], ["O", 0.2558, 0.9695, 0.4818], ["O", 0.5983, 0.542, 0.5283], ["O", 0.3127, 0.129, 0.5579], ["Ge", 0.8035, 0.8549, 0.4221], ["Si", 0.4797, 0.8014, 0.785], ["O", 0.8174, 0.4208, 0.754], ["O", 0.8632, 0.5179, 0.5768], ["Si", 0.6145, 0.9456, 0.8749], ["O", 0.1225, 0.7372, 0.435], ["O", 0.8805, 0.7592, 0.5474], ["O", 0.4564, 0.4823, 0.6185], ["O", 0.1564, 0.7252, 0.2713], ["Si", 0.3707, 0.1169, 0.5056], ["Si", 0.2931, 0.1266, 0.3348], ["Si", 0.0804, 0.416, 0.492], ["O", 0.3819, 0.2173, 0.3807], ["O", 0.5529, 0.5499, 0.8816], ["Si", 0.3742, 0.3879, 0.7656], ["O", 0.6493, 0.7025, 0.6789], ["O", 0.5753, 0.8918, 0.6516], ["O", 0.0878, 0.7612, 0.7628], ["O", 0.3683, 0.4312, 0.4272], ["Ge", 0.9058, 0.3036, 0.3334], ["Si", 0.4604, 0.6276, 0.8694], ["O", 0.0847, 0.8978, 0.6733], ["O", 0.5767, 0.9366, 0.5584], ["O", 0.0408, 0.4714, 0.3198], ["Si", 0.1952, 0.8026, 0.4855], ["O", 0.845, 0.3426, 0.2243], ["O", 0.9132, 0.0887, 0.7871], ["O", 0.5335, 0.4695, 0.7875], ["Ge", 0.5262, 0.5237, 0.6763], ["Ge", 0.6882, 0.2687, 0.2567], ["O", 0.576, 0.3088, 0.5971], ["O", 0.5623, 0.0955, 0.242], ["Ge", 0.9834, 0.7808, 0.7186], ["O", 0.6036, 0.3668, 0.2505], ["O", 0.6589, 0.7603, 0.384], ["O", 0.1222, 0.2928, 0.4814], ["O", 0.8152, 0.9815, 0.6981], ["O", 0.6065, 0.9199, 0.3038], ["O", 0.343, 0.7441, 0.6001], ["O", 0.9141, 0.7865, 0.4221], ["O", 0.5023, 0.6146, 0.3072], ["O", 0.1245, 0.0614, 0.3413], ["Ge", 0.7723, 0.4541, 0.698], ["Ge", 0.2876, 0.6503, 0.5464], ["O", 0.0659, 0.7846, 0.3491], ["O", 0.9168, 0.3574, 0.4827], ["O", 0.8823, 0.6308, 0.6865], ["O", 0.7859, 0.0373, 0.8721], ["O", 0.4019, 0.2474, 0.4722], ["O", 0.5772, 0.2035, 0.7803], ["O", 0.5784, 0.8277, 0.7408], ["O", 0.0323, 0.2854, 0.8575], ["Ge", 0.4083, 0.1514, 0.7998], ["O", 0.4179, 0.4443, 0.2313], ["O", 0.6008, 0.4609, 0.4153], ["O", 0.1428, 0.2957, 0.3828], ["O", 0.6006, 0.422, 0.6928], ["O", 0.8292, 0.5602, 0.4859], ["Ge", 0.5865, 0.7805, 0.3325], ["Si", 0.4216, 0.5797, 0.2548], ["O", 0.8849, 0.5483, 0.3914], ["Si", 0.6561, 0.8511, 0.6903], ["O", 0.0808, 0.7232, 0.5278], ["O", 0.503, 0.712, 0.2188], ["O", 0.1175, 0.503, 0.5415], ["O", 0.4573, 0.6631, 0.8132], ["Si", 0.4372, 0.3105, 0.243], ["O", 0.2574, 0.3758, 0.8034], ["Si", 0.9977, 0.7142, 0.3995], ["O", 0.2742, 0.7197, 0.3406], ["Ge", 0.6519, 0.0919, 0.5272], ["O", 0.4408, 0.0144, 0.6206], ["O", 0.3197, 0.7704, 0.4999], ["O", 0.6211, 0.735, 0.5775], ["O", 0.3485, 0.233, 0.2903], ["O", 0.1385, 0.6879, 0.8639], ["O", 0.3089, 0.9956, 0.7285], ["O", 0.7993, 0.3503, 0.6572], ["O", 0.9451, 0.1748, 0.3133], ["O", 0.5615, 0.0339, 0.9066], ["O", 0.2627, 0.5459, 0.2657], ["O", 0.3743, 0.2016, 0.1981], ["Ge", 0.7193, 0.7295, 0.528], ["O", 0.9003, 0.0269, 0.4034], ["Si", 0.2012, 0.3531, 0.8587], ["Si", 0.1796, 0.6019, 0.2977], ["O", 0.5175, 0.1226, 0.5135], ["O", 0.2981, 0.9777, 0.8173], ["Si", 0.8876, 0.1609, 0.8338], ["O", 0.8853, 0.2603, 0.3947], ["O", 0.5438, 0.7823, 0.8952], ["O", 0.7305, 0.8323, 0.479], ["O", 0.3331, 0.7855, 0.7679], ["O", 0.6896, 0.2872, 0.4375], ["O", 0.325, 0.1811, 0.6553], ["O", 0.8084, 0.2448, 0.8194], ["Si", 0.2055, 0.3798, 0.4319], ["O", 0.7715, 0.2218, 0.5664], ["O", 0.4426, 0.2528, 0.854], ["Si", 0.5035, 0.5674, 0.5687], ["Ge", 0.4158, 0.1561, 0.6085], ["Ge", 0.7521, 0.4663, 0.4341], ["O", 0.5561, 0.9337, 0.8209], ["O", 0.3105, 0.9891, 0.3229], ["Si", 0.4406, 0.3352, 0.4231], ["Si", 0.8079, 0.2426, 0.4449], ["O", 0.3816, 0.4653, 0.7156], ["O", 0.0921, 0.1128, 0.7205], ["Ge", 0.0228, 0.1319, 0.3602], ["Ge", 0.2114, 0.0629, 0.6972], ["Ge", 0.5709, 0.4325, 0.8446], ["O", 0.7258, 0.4269, 0.8408], ["Si", 0.2527, 0.8731, 0.7697], ["O", 0.2953, 0.5133, 0.8827], ["O", 0.906, 0.8569, 0.7538], ["Ge", 0.7512, 0.3482, 0.5971], ["H", 0.3876, 0.1218, 0.2019], ["H", 0.8339, 0.3328, 0.19], ["H", 0.5367, 0.8036, 0.2331], ["H", 0.5667, 0.0303, 0.265], ["H", 0.0584, 0.6566, 0.8431], ["H", 0.3037, 0.2346, 0.8848], ["H", 0.144, 0.605, 0.8708], ["H", 0.4629, 0.0029, 0.9038]]}, "structure_after_r2scan": {"lattice_angstrom": [[11.0, 0.0, 0.0], [-5.5, 9.526, 0.0], [0.0, 0.0, 27.913]], "sites_fractional": [["Mo", 0.1741, 0.647, 0.0517], ["S", 0.8406, 0.3131, 0.9958], ["S", 0.8409, 0.3134, 0.1073], ["Mo", 0.341, 0.9804, 0.052], ["S", 0.0074, 0.647, 0.9957], ["S", 0.0079, 0.6471, 0.1077], ["Mo", 0.1748, 0.1475, 0.0518], ["S", 0.8412, 0.814, 0.9959], ["S", 0.8412, 0.8132, 0.1079], ["Mo", 0.3405, 0.4805, 0.0514], ["S", 0.0078, 0.1467, 0.9959], ["S", 0.0086, 0.1476, 0.1079], ["Mo", 0.5079, 0.8134, 0.0519], ["S", 0.1732, 0.48, 0.9957], ["S", 0.1744, 0.4806, 0.1077], ["Mo", 0.5077, 0.3144, 0.0524], ["S", 0.1748, 0.9807, 0.9958], ["S", 0.1742, 0.9805, 0.1078], ["Mo", 0.6746, 0.6468, 0.0518], ["S", 0.3421, 0.3141, 0.9959], ["S", 0.3405, 0.3155, 0.1074], ["Mo", 0.8417, 0.9803, 0.0523], ["S", 0.5077, 0.6465, 0.996], ["S", 0.5074, 0.6461, 0.1074], ["Mo", 0.674, 0.1463, 0.0518], ["S", 0.3414, 0.814, 0.9958], ["S", 0.341, 0.8132, 0.1078], ["Mo", 0.841, 0.4806, 0.0518], ["S", 0.5074, 0.1483, 0.9966], ["S", 0.5082, 0.147, 0.1079], ["Mo", 0.0079, 0.8137, 0.0518], ["S", 0.6741, 0.48, 0.9959], ["S", 0.6748, 0.4809, 0.1081], ["Mo", 0.0079, 0.3134, 0.0518], ["S", 0.6759, 0.98, 0.9965], ["S", 0.6742, 0.9798, 0.1081], ["O", 0.2153, 0.2358, 0.8886], ["O", 0.1721, 0.5113, 0.4454], ["O", 0.7342, 0.0975, 0.4733], ["Si", 0.2064, 0.8239, 0.3215], ["O", 0.3418, 0.2273, 0.7585], ["Si", 0.932, 0.0146, 0.7403], ["O", 0.3694, 0.5576, 0.5395], ["O", 0.7418, 0.2869, 0.316], ["Si", 0.4865, 0.9027, 0.6081], ["Si", 0.9094, 0.6385, 0.5344], ["Si", 0.734, 0.3256, 0.7986], ["O", 0.252, 0.9728, 0.4814], ["O", 0.5952, 0.5445, 0.5277], ["O", 0.3108, 0.1285, 0.5586], ["Ge", 0.8034, 0.8578, 0.4211], ["Si", 0.4818, 0.8024, 0.7849], ["O", 0.8199, 0.4218, 0.7534], ["O", 0.8599, 0.5241, 0.5767], ["Si", 0.6161, 0.9484, 0.8747], ["O", 0.1212, 0.7387, 0.4347], ["O", 0.8771, 0.7647, 0.5463], ["O", 0.4564, 0.4861, 0.6184], ["O", 0.1544, 0.7295, 0.2715], ["Si", 0.3682, 0.1185, 0.506], ["Si", 0.2898, 0.1302, 0.3356], ["Si", 0.078, 0.4208, 0.4927], ["O", 0.3751, 0.2164, 0.3828], ["O", 0.5591, 0.5568, 0.8807], ["Si", 0.3771, 0.3913, 0.7656], ["O", 0.653, 0.7057, 0.6769], ["O", 0.5754, 0.894, 0.6522], ["O", 0.0919, 0.7672, 0.763], ["O", 0.365, 0.4339, 0.4285], ["Ge", 0.9024, 0.3091, 0.3333], ["Si", 0.4623, 0.6304, 0.8699], ["O", 0.0879, 0.9031, 0.6734], ["O", 0.579, 0.9421, 0.559], ["O", 0.0379, 0.4772, 0.3207], ["Si", 0.1928, 0.8061, 0.4853], ["O", 0.8445, 0.3465, 0.2252], ["O", 0.9122, 0.0885, 0.7876], ["O", 0.5368, 0.4732, 0.7869], ["Ge", 0.5284, 0.5271, 0.676], ["Ge", 0.686, 0.2721, 0.2562], ["O", 0.5743, 0.3129, 0.5962], ["O", 0.5616, 0.0977, 0.2428], ["Ge", 0.9877, 0.7851, 0.7186], ["O", 0.6, 0.3682, 0.2497], ["O", 0.6668, 0.76, 0.3805], ["O", 0.1182, 0.2966, 0.4822], ["O", 0.8157, 0.9841, 0.6985], ["O", 0.6058, 0.9223, 0.304], ["O", 0.343, 0.7506, 0.6], ["O", 0.9188, 0.7951, 0.4239], ["O", 0.4995, 0.6144, 0.3064], ["O", 0.121, 0.0664, 0.3409], ["Ge", 0.7757, 0.4582, 0.698], ["Ge", 0.2868, 0.6554, 0.5467], ["O", 0.0632, 0.788, 0.3492], ["O", 0.9151, 0.3638, 0.4827], ["O", 0.8876, 0.6344, 0.6865], ["O", 0.7877, 0.0404, 0.8726], ["O", 0.4003, 0.2516, 0.4738], ["O", 0.5793, 0.2074, 0.78], ["O", 0.5788, 0.8208, 0.7406], ["O", 0.0345, 0.2883, 0.8568], ["Ge", 0.4119, 0.1567, 0.8007], ["O", 0.4106, 0.4421, 0.2313], ["O", 0.5964, 0.4621, 0.4155], ["O", 0.1397, 0.2997, 0.3836], ["O", 0.6043, 0.4266, 0.6919], ["O", 0.8252, 0.5648, 0.4857], ["Ge", 0.5884, 0.7812, 0.3305], ["Si", 0.4165, 0.5788, 0.2543], ["O", 0.8805, 0.5533, 0.3915], ["Si", 0.6577, 0.8525, 0.6903], ["O", 0.0776, 0.7273, 0.5274], ["O", 0.4978, 0.7087, 0.2177], ["O", 0.1161, 0.5087, 0.542], ["O", 0.4544, 0.6636, 0.8138], ["Si", 0.433, 0.3104, 0.2432], ["O", 0.2604, 0.3787, 0.8033], ["Si", 0.9962, 0.7182, 0.3997], ["O", 0.271, 0.7233, 0.3409], ["Ge", 0.6512, 0.0962, 0.5272], ["O", 0.4458, 0.0216, 0.6212], ["O", 0.3178, 0.7749, 0.5002], ["O", 0.6188, 0.7386, 0.5765], ["O", 0.3498, 0.2397, 0.2923], ["O", 0.1707, 0.6977, 0.8633], ["O", 0.3121, 0.9993, 0.7279], ["O", 0.8, 0.3545, 0.6562], ["O", 0.9427, 0.1808, 0.3133], ["O", 0.5627, 0.0386, 0.9047], ["O", 0.2592, 0.5483, 0.2664], ["O", 0.3664, 0.1969, 0.2002], ["Ge", 0.7153, 0.7324, 0.5267], ["O", 0.8977, 0.031, 0.4034], ["Si", 0.2029, 0.354, 0.8586], ["Si", 0.1771, 0.606, 0.2979], ["O", 0.5134, 0.1205, 0.5128], ["O", 0.3024, 0.9821, 0.8171], ["Si", 0.8888, 0.1632, 0.8342], ["O", 0.8823, 0.2654, 0.3947], ["O", 0.5436, 0.7854, 0.8952], ["O", 0.723, 0.831, 0.4769], ["O", 0.3385, 0.7916, 0.7664], ["O", 0.6871, 0.2909, 0.4385], ["O", 0.3258, 0.1857, 0.6558], ["O", 0.8101, 0.2471, 0.8193], ["Si", 0.2025, 0.3832, 0.4328], ["O", 0.7707, 0.2285, 0.5655], ["O", 0.446, 0.2591, 0.854], ["Si", 0.5018, 0.5706, 0.5684], ["Ge", 0.4156, 0.16, 0.609], ["Ge", 0.7485, 0.4697, 0.4342], ["O", 0.5625, 0.936, 0.8199], ["O", 0.307, 0.9927, 0.3236], ["Si", 0.4364, 0.337, 0.4242], ["Si", 0.8063, 0.2475, 0.4451], ["O", 0.3842, 0.4681, 0.7154], ["O", 0.0929, 0.1149, 0.7214], ["Ge", 0.0199, 0.1373, 0.3601], ["Ge", 0.2142, 0.0677, 0.6984], ["Ge", 0.5754, 0.438, 0.8442], ["O", 0.7296, 0.4314, 0.8399], ["Si", 0.2572, 0.8779, 0.7695], ["O", 0.299, 0.512, 0.8836], ["O", 0.9063, 0.858, 0.7533], ["Ge", 0.7498, 0.3535, 0.5967], ["H", 0.3873, 0.1215, 0.202], ["H", 0.8367, 0.3267, 0.1911], ["H", 0.5257, 0.8017, 0.2292], ["H", 0.571, 0.0337, 0.265], ["H", 0.0766, 0.6621, 0.8515], ["H", 0.303, 0.2351, 0.8872], ["H", 0.1701, 0.6177, 0.8777], ["H", 0.4626, 0.9993, 0.9073]]}, "definitions": "The barrier for holes is the channel's valence edge less the insulator's, and that for electrons is the insulator's conduction edge less the channel's. By our own rule, the glass's valence edge passes over one filled level for every 20 anions, which in oxides usually puts it 0.2 to 0.7 eV under the highest, and with nitrogen can put it further. Its conduction edge passes over up to as many empty levels that are spread over fewer than ten atoms.", "notes_on_the_results": {"caveats": ["The barriers rest on the dipoles of the film's faces, which the potential and the assumed amount of hydrogen set, and the standard errors leave that out. The potential feels no long-range field, and nothing keeps a film unpolarised. So a stack's barriers are for the film's middle, between faces whose own can differ by up to 1 eV in the stacks that count. An insulator that is grown on a sheet may meet it quite differently, and its screening of the sheet's gap isn't included."]}, "run_times": ["r²SCAN and HSE06 on the channel in our DFT code, 2 runs (3 to 12 atoms): 8 to 30 s each on 16 vCPUs (AMD EPYC, Intel Xeon).", "melt, quench and vibrations of the glass with PET-MAD, 6 runs (114 atoms): 1,279 to 2,424 s each on 4 vCPUs (AMD EPYC, Intel Xeon).", "r²SCAN relaxation of the glass in our DFT code, 6 runs (114 atoms): 92 to 279 s each on 16 vCPUs (AMD EPYC, Intel Xeon).", "levels of the glass in our DFT code, once with HSE06 and twice with dielectric-dependent PBE0, 6 runs (114 atoms): 265 to 495 s each on 16 vCPUs (AMD EPYC, Intel Xeon).", "melt and quench of the film with PET-MAD, 16 runs (138 atoms): 881 to 2,428 s each on 4 vCPUs (AMD EPYC, Intel Xeon).", "relaxation of the sheet on the film with PET-MAD and D3, 16 runs (174 atoms): 375 to 649 s each on 4 vCPUs (AMD EPYC, Intel Xeon).", "r²SCAN+rVV10 relaxation of the stack in our DFT code, 16 runs (174 atoms): 62 to 186 s each on 16 vCPUs (AMD EPYC, Intel Xeon)."]}